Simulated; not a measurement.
{"formula": "Y2MgSn2", "space_group": "Immm", "property": "electric field gradients and quadrupole couplings", "method": {"name": "r²SCAN", "program": "dft", "known_error": "In our tests on 74 crystals, none a known magnet or with a U, 83 quadrupole couplings lay typically 10% from the measured ones, but small ones can be far off, and in four salts with nearly degenerate d orbitals Fe's Mössbauer splittings were mostly 1.6 to 3 times too large."}, "notes": ["The gradients are for atoms at rest. Vzz is the tensor's principal value of largest size. A coupling is the size of eQVzz/h, for the isotope's tabulated quadrupole moment Q (Stone, IAEA, INDC(NDS)-0833, 2021).", "Spin–orbit coupling is left out, which can move the gradients at and beside Sn. In our tests it moved some heavy elements' by next to nothing, and Bi's in Bi₂Se₃ by over half.", "The gradients are those of the magnetic state, whose order, uneven filling of the orbitals or slight distortion can give a site a gradient or an asymmetry that the structure's symmetry forbids. Where it makes a site's atoms differ, the largest is given. An NQR line leaves out the hyperfine field of that order, which would split it."], "caution": "Some of these results are doubtful; see the notes after them.", "values": {"sites": {"Y": {"Vzz_1e21_V_per_m2": -2.83, "asymmetry": 0.84}, "Mg": {"Vzz_1e21_V_per_m2": 0.52, "asymmetry": 0.92, "Vzz_axis": "along c", "isotope": "25Mg", "quadrupole_coupling_size_MHz": 2.5, "highest_NQR_line_MHz": 0.67}, "Sn": {"Vzz_1e21_V_per_m2": 18.7, "asymmetry": 0.3}}}, "structure": {"cell": {"a": 4.542, "b": 6.47, "c": 9.041}, "sites": [["Y", "4i", 0, 0, 0.2992], ["Mg", "2b", 0, 0.5, 0.5], ["Sn", "4g", 0, 0.2723, 0]], "relaxed_in": "r²SCAN", "starting_structure": "a calculated one from the Alexandria database"}, "ground_state": {"method": "r²SCAN", "program": "dft", "energy_above_hull_meV_per_atom": 82, "magnetic_order": "ferromagnetic"}, "notes_on_the_results": {"notes": ["At Y and Sn, a coarser mesh of k-points may change the gradient by up to a quarter, or by 0.04 × 10²¹ V/m² where it is small.", "Where the asymmetry is near 1, Vzz's sign and axis say little.", "The remaining notes are on the crystal's structure and ground state.", "Another structure of this formula, one built by analogy with a form of Y₂MgGe₂, in space group P4/mbm, lies 68 meV per atom below the crystal.", "DFT often gives a metal weak moments that the real one lacks, so this one's may not be real."]}, "run_times": {"this_property": ["r²SCAN single point with electric field gradients, 2 runs (5 atoms, spin-polarised): 48 s (1,536 k-points) and 1.8 min (3,200 k-points) on 16 vCPUs (Intel Xeon)."]}}